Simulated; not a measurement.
{"material": "amorphous Hf₆₂Al₂₇La₁₁ oxide", "nominal_atomic_percent": {"Al": 9.61, "Hf": 22.06, "La": 3.91, "O": 64.41}, "how_its_cells_were_made": "The learned potential PET-MAD-S 1.6 cooled 6 melts of about 103 atoms (starting temperature 4200 to 4400 K) at 93 to 96 K/ps, with its pressure corrected to DFT's, to 45% of their starting temperature, and then to 300 K in a few ps. VASP, in r²SCAN+rVV10 without spin, then relaxed each glass's atoms and volume at 0 K. Springs kept the hot anions from pairing. So fast a quench leaves more disorder than a real glass has, and the composition may really crystallise or unmix.", "cell": "Number 3 of 6. One cell's values scatter about the glass's.", "atoms_in_the_cell": {"Al": 10, "Hf": 23, "La": 4, "O": 67}, "structure": {"method": "A learned potential's quench, last relaxed in r²SCAN+rVV10 by our DFT code.", "cubic_cell_side_angstrom": 10.861, "positions_angstrom": {"Al": [[0.06, 7.0, 0.07], [6.61, 4.68, 0.48], [4.24, 8.34, 6.86], [7.95, 10.28, 8.45], [2.16, 3.3, 2.88], [10.73, 1.92, 1.21], [8.66, 2.46, 3.39], [0.36, 1.72, 4.27], [1.6, 5.81, 2.2], [7.01, 5.2, 4.35]], "Hf": [[3.59, 1.26, 0.52], [5.51, 2.45, 2.85], [2.58, 9.91, 4.29], [5.45, 10.06, 2.82], [1.02, 1.36, 9.17], [6.05, 0.46, 5.91], [9.57, 5.08, 2.13], [2.12, 6.73, 5.65], [0.1, 4.52, 9.55], [9.66, 5.13, 5.79], [4.54, 6.25, 3.01], [2.93, 8.82, 1.17], [10.37, 9.96, 0.09], [4.48, 3.01, 8.79], [8.65, 10.36, 3.09], [4.74, 10.66, 8.82], [10.78, 7.97, 3.57], [1.33, 3.22, 6.54], [2.06, 8.35, 9.0], [6.13, 5.52, 8.07], [9.31, 7.03, 8.5], [3.5, 5.46, 10.79], [4.31, 3.76, 5.5]], "La": [[10.49, 10.21, 6.53], [7.41, 8.05, 5.74], [7.38, 1.23, 0.27], [7.05, 7.84, 0.43]], "O": [[5.27, 5.78, 0.96], [9.38, 9.17, 4.59], [6.57, 10.01, 9.53], [10.69, 2.69, 10.42], [7.75, 5.71, 1.4], [5.58, 9.63, 6.91], [2.99, 1.3, 9.18], [9.09, 0.08, 9.65], [0.43, 6.9, 9.07], [3.43, 7.56, 10.21], [6.53, 3.22, 1.36], [8.31, 4.07, 3.97], [1.48, 5.53, 0.04], [9.66, 7.02, 6.49], [5.24, 1.49, 10.07], [7.55, 5.47, 6.05], [5.37, 0.8, 1.56], [2.41, 3.13, 4.68], [7.43, 6.67, 9.18], [1.08, 0.65, 0.32], [5.58, 3.92, 7.05], [4.49, 10.74, 4.55], [9.64, 4.91, 8.02], [9.58, 1.09, 4.09], [1.39, 6.5, 3.84], [3.27, 3.09, 7.05], [9.46, 8.13, 10.43], [0.39, 1.48, 7.26], [0.9, 5.21, 6.33], [8.7, 8.85, 7.8], [3.13, 4.75, 2.4], [2.77, 7.24, 7.48], [5.5, 7.11, 7.08], [0.7, 10.06, 8.89], [2.95, 6.91, 1.75], [1.29, 0.41, 4.98], [7.86, 0.29, 6.89], [10.6, 3.18, 5.18], [6.91, 9.97, 4.32], [5.52, 2.23, 4.9], [9.56, 6.22, 3.96], [5.53, 4.41, 3.68], [7.22, 9.83, 1.66], [3.4, 10.42, 2.36], [3.77, 5.68, 4.98], [5.19, 1.3, 7.55], [1.05, 8.58, 5.37], [1.13, 8.54, 0.14], [3.53, 3.36, 10.65], [6.39, 6.78, 3.87], [4.95, 8.27, 2.09], [0.66, 4.33, 2.42], [1.56, 8.98, 2.81], [4.29, 5.19, 8.96], [3.56, 2.29, 2.31], [6.46, 4.09, 9.67], [7.33, 1.38, 3.02], [3.72, 10.15, 10.63], [9.84, 9.08, 2.05], [9.53, 0.56, 1.34], [3.31, 9.55, 7.91], [0.96, 1.91, 2.64], [1.39, 3.41, 8.58], [0.04, 6.76, 1.82], [9.38, 3.02, 1.87], [3.61, 8.31, 5.15], [9.81, 5.48, 0.01]]}}, "density": {"method": "The volume that VASP's r²SCAN+rVV10 gave after the learned potential's quench.", "known_error": "It was 4% from the measured density (root mean square) in 45 oxide glasses and dense films.", "g_per_cm3": 7.78}, "thermal_conductivity": {"method": "Calculated by the harmonic theory of Allen and Feldman, in r²SCAN+rVV10 without spin, by our plane-wave PAW DFT code. That relaxed the cell's atoms again at its volume, to 0.003 eV/Å, and found its force constants by perturbation theory, at 500 eV and Γ. They were interpolated to 4×4×4 wavevectors, with the long-ranged forces of the Born charges. A mode's diffusivity sums its couplings to the others by the heat flux, and we gave that sum's delta function a Gaussian's standard deviation of 1.2 meV, which is four spacings of the lower half of the modes. The modes have Bose–Einstein statistics, and the structure is frozen at every temperature. Anharmonicity, the long free paths of sound waves, any electrons' heat and a film's interfaces are left out.", "known_error": "It usually reads low, and it failed its check on films. For about 55 bulk oxide glasses at room temperature, it gave a median 0.8 of the measured value, and 0.65 to 1.1 for eight in ten. About a quarter of those were measured as diffusivities, which we multiplied by our own heat capacities. For 19 oxide and nitride films the median was 0.8 too, but that range was 0.5 to 1.6, and it predicted the changes between one laboratory's films no better than assuming none. In–Zn and In–Ga–Zn oxides read 0.45 to 0.75, and no oxide of Hf or Zr could be checked. Other temperatures are nearly unchecked, and the cold values can be much lower still, as Si₃N₄'s was at 100 K.", "at_300_k_w_per_m_k": 0.851, "along_x_y_and_z_at_300_k_w_per_m_k": [0.837, 0.89, 0.828], "by_temperature_w_per_m_k": {"100 K": 0.39, "150 K": 0.554, "200 K": 0.684, "250 K": 0.781, "300 K": 0.851, "400 K": 0.941, "500 K": 0.991, "600 K": 1.02}}, "dielectric_response": {"method": "Perturbation theory in r²SCAN+rVV10 by our DFT code, on a shifted 2×2×2 mesh, with the ions' part from the harmonic modes at Γ. One soft mode can dominate that part in a cell.", "known_error": "These weren't themselves checked against measurements. In 356 oxide cells both constants were a median 2% above those of a method in VASP, whose static constant erred by about 25% against measured oxides. That one was 1.6 to 1.8 times too high for five of nine films with much La or Zr, and only 0.4 to 0.6 of the four highest measured constants, those of Nb₂O₅, SrTa₂O₆, LaLuO₃ and a bismuth borate.", "electronic_dielectric_constant": 4.01, "static_dielectric_constant": 17.3, "mean_born_charges_e": {"Al": 2.95, "Hf": 4.79, "La": 4.28, "O": -2.34}}, "run_times": ["r²SCAN+rVV10 relaxation, perturbation theory with a field and Allen–Feldman sums in our DFT code (104 atoms): 741 s on 16 vCPUs (AMD EPYC)."]}